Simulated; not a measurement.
{"formula": "CuInSnSe4", "space_group": "I-4", "property": "lattice thermal conductivity", "of": {"temperature_K": 300}, "method": {"name": "the phonons' Boltzmann equation with three-phonon, four-phonon and isotope scattering, and wave-like tunnelling between branches, on forces from r²SCAN+rVV10", "program": "The DFT code, phono3py 4.13 and FourPhonon 1.3, with our own scripts for the force constants", "known_error": "In our test of r²SCAN near 300 K on 44 crystals that are bonded in three dimensions, it lay typically 13% above single crystals' measured values and 50% above polycrystals', and one in ten was off by a factor of 2."}, "notes": ["The crystal is taken as perfectly ordered, and any mixing of its elements on one kind of site, as in a solid solution, would usually lower the conductivity, and greatly if their masses differ widely.", "The conductivity is a mean over directions, for the perfect lattice as it is at 0 K, whether or not that survives to this temperature.", "The force constants were fitted to the forces in 206 randomly displaced supercells, with Born charges found by perturbation theory with r²SCAN.", "The strongest bonds set the cubic forces' share, which says little of a loosely held atom.", "The carriers' medians are weighted by the heat that each mode carries, and that of the free path needn't be the product of the other two. These medians follow whichever modes still carry the heat, so more scattering can raise them.", "Branches are counted from the lowest at each wavevector.", "The phonons' mesh has 1,694 wavevectors, and a listed mode's share of the heat is that of all its equivalent wavevectors together. The modes nearest Γ also stand for the longer waves that the mesh misses, so their shares, and those of the lowest frequencies, depend on the mesh.", "Tunnelling between branches is in the conductivity, and is left out of the shares of the heat and of the medians.", "The grains' walls are taken to scatter every phonon. The values by axis within one grain include tunnelling.", "Wavevectors q are in the reciprocal axes of the conventional cell.", "The values leave out spin–orbit coupling.", "The remaining notes are on the crystal's structure and ground state.", "r²SCAN+rVV10 puts Cu's and Ag's filled d levels too high, so such a compound's gap is typically 0.6 to 1.1 eV too narrow, and can close."], "structure": {"cell": {"a": 5.715, "c": 11.284}, "sites": [["Cu", "2a", 0, 0, 0], ["In", "2b", 0, 0, 0.5], ["Sn", "2c", 0, 0.5, 0.25], ["Se", "8g", 0.2154, 0.2548, 0.8693]], "relaxed_in": "r²SCAN+rVV10", "starting_structure": "a calculated one from the Materials Project"}, "values": {"conductivity_W_per_m_K": 3.9, "conductivity_by_axis_W_per_m_K": {"a": 3.5, "b": 3.5, "c": 4.8}, "isotopically_pure_conductivity_W_per_m_K": 4.0, "conductivity_in_100_nm_grains_W_per_m_K": 2.2, "conductivity_by_axis_within_one_100_nm_grain_W_per_m_K": {"a": 2.0, "b": 2.0, "c": 2.8}, "frequency_below_which_heat_is_carried_in_100_nm_grains_cm-1": {"50%": 38, "90%": 65}, "percent_of_heat_by_the_lowest_three_branches_in_100_nm_grains": 83, "lattice_thermal_diffusivity_mm2_per_s": 2.6, "isochoric_heat_capacity_MJ_per_m3_K": 1.5, "heat_carriers": {"median_free_path_nm": 62, "median_speed_km_per_s": 1.7, "median_lifetime_ps": 34, "percent_of_heat_capacity_that_carries_half_the_heat": 1.2}, "frequency_below_which_heat_is_carried_cm-1": {"50%": 32, "90%": 56}, "percent_of_heat_by_frequency_cm-1": {"0 to 10": 5, "10 to 20": 19, "20 to 30": 21, "30 to 40": 25, "40 to 50": 15, "50 to 60": 8, "60 to 70": 3, "over 70": 4}, "percent_of_heat_by_branch": {"1": 33, "2": 29, "3": 27, "4": 3, "5": 2, "6": 1, "7 to 21": 4}, "modes_that_carry_the_most_heat": [{"branch": 3, "at": "q = (1/11, 0, 1/7)", "equivalent_wavevectors": 8, "frequency_cm-1": 23, "speed_km_per_s": 3.3, "lifetime_ps": 60, "percent_of_heat": 2.9}, {"branch": 3, "at": "q = (1/11, 0, 0)", "equivalent_wavevectors": 4, "frequency_cm-1": 16, "speed_km_per_s": 3.0, "lifetime_ps": 100, "percent_of_heat": 2.5}, {"branch": 1, "at": "q = (1/11, 0, 1/7)", "equivalent_wavevectors": 8, "frequency_cm-1": 10, "speed_km_per_s": 1.5, "lifetime_ps": 240, "percent_of_heat": 2.4}, {"branch": 1, "at": "q = (1/11, 0, 0)", "equivalent_wavevectors": 4, "frequency_cm-1": 11, "speed_km_per_s": 2.0, "lifetime_ps": 210, "percent_of_heat": 2.3}, {"branch": 2, "at": "q = (1/11, 0, 0)", "equivalent_wavevectors": 4, "frequency_cm-1": 11, "speed_km_per_s": 2.1, "lifetime_ps": 160, "percent_of_heat": 2.0}, {"branch": 3, "at": "q = (0, 0, 1/7)", "equivalent_wavevectors": 2, "frequency_cm-1": 13, "speed_km_per_s": 3.2, "lifetime_ps": 190, "percent_of_heat": 1.9}, {"branch": 2, "at": "q = (1/11, 0, 1/7)", "equivalent_wavevectors": 8, "frequency_cm-1": 15, "speed_km_per_s": 2.2, "lifetime_ps": 88, "percent_of_heat": 1.9}, {"branch": 3, "at": "q = (1/11, 1/11, 1/7)", "equivalent_wavevectors": 8, "frequency_cm-1": 31, "speed_km_per_s": 3.2, "lifetime_ps": 36, "percent_of_heat": 1.5}], "heat_capacity_weighted_anharmonic_linewidth_percent_of_frequency": 1.3, "cubic_forces_at_classical_thermal_displacements_percent_of_harmonic": 20, "four_phonon_percent_of_heat_carrying_phonons_scattering": 14, "tunnelling_percent_of_conductivity": 2}, "ground_state": {"method": "r²SCAN+rVV10", "program": "dft", "energy_above_hull_meV_per_atom": 14, "magnetic_order": "none"}, "notes_on_the_results": {"notes": ["The conductivity would be 18% higher without four-phonon scattering, and 1% lower in the relaxation-time approximation.", "Our own correction for the longest sound waves, which phono3py's mesh samples poorly, gives 10% of the conductivity.", "By the fitted force constants, the lowest optical mode at Γ is 63 cm⁻¹, moving the atoms mostly perpendicular to c, with 53% of its kinetic energy on Se, 26% on Cu and 11% on In; and the lowest mode of the waves that double the cell, at q = (1/2, 1/2, 0), is 34 cm⁻¹, with 45% of its kinetic energy on Se, 26% on Sn and 20% on In. Under 40 cm⁻¹ the fit can be off by tens of cm⁻¹, and can hide a weak instability. A mode can be low because its atoms are heavy, so these shares needn't show which atom is held most loosely.", "A separate calculation of its harmonic spectrum, by frozen waves, found no imaginary mode at its own wavevectors."]}, "run_times": {"this_property": ["Drawing of randomly displaced supercells: 2 s on 4 vCPUs (AMD EPYC).", "r²SCAN+rVV10 single point, 154 runs: from 7 s (21 atoms, 18 k-points) to 20 s (35 atoms, 16 k-points) on 16 vCPUs (AMD EPYC), summing to 31 min.", "r²SCAN+rVV10 single point, 56 runs: from 16 s (21 atoms, 9 k-points) to 32 s (21 atoms, 12 k-points) on 4 vCPUs (AMD EPYC), summing to 21 min.", "r²SCAN DFPT permittivity and Born charges with their ground state (7 atoms, 200 k-points, further k-points of its own for the field's response): 84 s on 4 vCPUs (AMD EPYC 9R45).", "phono3py and FourPhonon, phonon Boltzmann transport with three-phonon scattering and randomly sampled four-phonon processes, after a fit of force constants to given forces (7 atoms, 1,694 three-phonon q-points): 4.7 min on 16 vCPUs (Intel Xeon).", "Together these used 11 vCPU-hours."]}}